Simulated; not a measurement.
{"formula": "Li2MgMnBr6", "space_group": "R3", "property": "band gap", "method": {"name": "HSE06, without phonons or spin–orbit coupling", "program": "dft"}, "notes": ["Whether the gap is direct is judged in the zone of the magnetic cell, which is twice as large as the crystal's primitive cell and folds its bands.", "Excitations within a partly filled d shell can absorb light far below this gap.", "The remaining notes are on the crystal's structure and ground state.", "r²SCAN+U can choose the wrong magnetic order, or give one to a crystal that really has none."], "structure": {"cell": {"a": 6.751, "c": 18.547}, "sites": [["Li", "3a", 0, 0, 0], ["Li", "3a", 0, 0, 0.4983], ["Mg", "3a", 0, 0, 0.6887], ["Mn", "3a", 0, 0, 0.1894], ["Br", "9b", 0.0209, 0.3491, 0.2637], ["Br", "9b", 0.0199, 0.6742, 0.7632]], "relaxed_in": "r²SCAN+U (U = 1.7 eV on Mn)", "starting_structure": "a calculated one from the Alexandria database"}, "values": {"band_gap_eV": 4.82, "gap_type": "indirect, but nearly direct", "least_direct_gap_eV": 4.84, "sizes_of_the_largest_moments_within_atomic_spheres_μB": {"Mn": 4.57}}, "ground_state": {"method": "r²SCAN+U", "program": "dft", "energy_above_hull_meV_per_atom": 37, "band_gap_eV": 4.3, "magnetic_order": "antiferromagnetic"}, "notes_on_the_results": {"on_the_method": {"known_error": "We have no test on such salts of divalent manganese, and in our tests on ten ionic halides without moments, to which it gave 4 to 6 eV, HSE06 was 1.1 to 2.6 eV narrower than the measured band gap."}}, "run_times": {"this_property": ["HSE06 single point with band energies (20 atoms, 16 k-points, bands at 5 k-points, spin-polarised): 41 s on 16 vCPUs (AMD EPYC)."]}}